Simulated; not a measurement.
{"formula": "Nb3Si", "space_group": "P4_2/n", "property": "relaxed structure and formation energy", "method": {"name": "r²SCAN", "program": "dft", "known_error": "On alloys and other crystals with few anions or none in our tests, it missed measured formation enthalpies by 0.05 eV per atom and volumes by 1.5% on average."}, "notes": ["A learned potential took the relaxation's first steps, and DFT finished it. No distortion of lower symmetry was looked for, except any that an order of spins or orbitals brings, so the crystal may be unstable against one.", "The hull is built from a list of measured and predicted phases of these elements, in the same method. Most of those were relaxed by a learned potential and then loosely by DFT, which in a few left the potential's cell as it was.", "In our tests the cohesive energies of 22 transition metals missed by 0.4 eV per atom on average, and a compound carries its elements' errors in proportion.", "The states at the Fermi level are averaged over about 0.1 eV.", "A label such as Nb1 counts that element's sites, in the structure's order.", "The formation energy is relative to bcc Nb and diamond Si."], "structure": {"origin_choice": 2, "cell": {"a": 10.227, "c": 5.206}, "sites": [["Nb", "8g", 0.0363, 0.5602, 0.2351], ["Nb", "8g", 0.1042, 0.2336, 0.0239], ["Nb", "8g", 0.153, 0.6652, 0.7158], ["Si", "8g", 0.0443, 0.2217, 0.5303]], "relaxed_in": "r²SCAN", "before_relaxation": {"source": "a measured one from the Crystallography Open Database", "space_group": "P4_2/n", "origin_choice": 2, "cell": {"a": 10.224, "c": 5.189}, "sites": [["Nb", "8g", 0.0364, 0.5603, 0.237], ["Nb", "8g", 0.1043, 0.2335, 0.023], ["Nb", "8g", 0.1525, 0.6653, 0.7185], ["Si", "8g", 0.0442, 0.2218, 0.5293]]}}, "values": {"formation_energy_eV_per_atom": -0.481, "energy_above_hull_meV_per_atom": 11, "cohesive_energy_eV_per_atom": 6.47, "band_gap_eV": 0.0, "states_at_fermi_level_per_eV_per_atom": 0.6, "unenhanced_sommerfeld_coefficient_mJ_per_K2_per_mol_of_atoms": 1.41, "density_g_per_cm3": 7.49, "volume_Å3_per_atom": 17.02, "magnetic_order": "none", "dimensions_of_bonding": 3, "is_polar": false, "nearest_neighbours_Å": {"Nb–Si": 2.58}, "neighbours": {"Nb1": "3 Si (1 at 2.58, 1 at 2.67 and 1 at 2.85 Å) and 10 Nb at 2.84 to 3.22 Å", "Nb2": "4 Si at 2.58 to 2.71 Å and 11 Nb at 2.89 to 3.58 Å", "Nb3": "2 Si at 2.61 and 2.66 Å and 12 Nb (1 at 2.64 and 11 at 2.97 to 3.22 Å)", "Si": "9 Nb at 2.58 to 2.85 Å"}, "shortest_distances_of_other_pairs_Å": {"Si–Si": 3.77}, "lowest_mixture_of_other_formulas": [{"formula": "Nb5Si3", "space_group": "I4/mcm", "share_of_atoms": 0.667, "formation_energy_eV_per_atom": -0.738, "structure_is_from": "the Materials Project"}, {"formula": "Nb", "share_of_atoms": 0.333}], "energy_above_that_mixture_meV_per_atom": 11}, "measured": ["Measured at an unlisted temperature: a = 10.224 Å and c = 5.189 Å (Waterstrat et al., Acta Crystallographica B 31, 2765, 1975; COD 2106741). The relaxed volume is 0.4% larger. In the measured cell, the relaxed fractional coordinates put every atom within 0.02 Å of its measured place.", "Measured on Nb3Si (A15, Pm-3n): Sommerfeld coefficient 6 mJ/(K²·mol of atoms).", "Measured: band gap 0 eV (Ti3P type, a metal, no gap).", "Measured: density 7.53 g/cm³ (Ti3P type).", "Measured: density 7.52 g/cm³ (Ti3P type, from lattice parameters).", "Measured: volume 16.95 Å³/atom (diffraction)."], "notes_on_the_results": {"notes": ["Another structure of this formula, one from the Materials Project in space group I-4, lies 36 meV per atom above the crystal.", "The relaxed crystal is itself among the listed phases, one from the Materials Project, and the Materials Project or the COD lists a sample in its space group.", "No lower state came from starting with parallel or opposed spins."]}, "run_times": {"relaxation_and_ground_state": ["The learned potential PET-MAD, first guess at the structure, which DFT may not use (32 atoms): 14 s on 4 vCPUs (Intel Xeon).", "r²SCAN single point, 15 runs: from 5 s (32 atoms, 64 k-points, light settings) to 4.0 min (32 atoms, 72 k-points, spin-polarised, light settings) on 16 vCPUs, summing to 19 min.", "r²SCAN relaxation (32 atoms, 72 k-points, 6 steps): 2.5 min on 16 vCPUs (AMD EPYC).", "r²SCAN single point with band energies (32 atoms, 80 k-points, bands at 83 k-points): 35 s on 16 vCPUs (AMD EPYC).", "Together these used 5.9 vCPU-hours."]}}